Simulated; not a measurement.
{"material": "amorphous Si₇₁Sr₂₉ oxynitride with 59% N", "family": "silicate glasses and oxynitrides", "design": {"base": "Si", "second": "Sr", "second_percent": 29, "third": null, "third_percent": 0, "fourth": null, "fourth_percent": 0, "nitrogen": 59}, "nominal_atomic_percent": {"N": 33.57, "O": 23.33, "Si": 30.6, "Sr": 12.5}, "method": "One cell of this glass, which learned potentials quenched from the melt and DFT then relaxed. One cell's values scatter about the glass's. Springs kept the hot anions from pairing. So fast a quench leaves more disorder than a real glass has, and the composition may really crystallise or unmix. VASP then calculated the cells in r²SCAN+rVV10 at one k-point, without spin. A cell counts as relaxed if no force is over 0.15 eV/Å. A learned potential proposes how the ions follow a strain or a field, and directions in which it slides are pinned. That can leave one cell's modulus a fifth too high. The moduli are Voigt's averages, an upper bound. Neighbours are counted within 1.32 times the cation's usual distance to its three nearest anions, and their means are over the cations. The mean bond length averages each kind of bond's median. The formation energy is from the elements' crystals and molecules, whose runs had their own cutoff and k-meshes, with no correction. The electrons' responses are plain r²SCAN's. The spectrum is of independent electrons on a finer mesh, with the empty bands raised by HSE06's shift. Tauc's line is fitted where α is 30,000 to 200,000 per cm, and no gap is given where it ends well below the cells' lowest transitions. The index is at 633 nm, from ε∞ in a finite field, with that spectrum's dispersion.", "check_against_measurements": {"summary": "Against measurements on dense films and bulk glasses of oxides and oxynitrides, this method's mean error, and its root-mean-square error in a change, were: density 1% low and 5% (45 cases); Young's modulus 18% low and 21% (29 cases); index 1% high and 3% (34 cases); dielectric constant κ 3% low and 37% (76 cases); Tauc gap 13% low and 23% (31 cases, and 1 with no value). Over amorphous materials of all sorts, they were 1% high and 2% for 50 bond lengths, and 1% high and 13% for 53 coordination numbers. No formation energy or thermal conductivity was compared.", "properties": {"density": {"bar": "met", "least_change_taken_as_resolved": "12%"}, "Young's modulus": {"bar": "missed, with an error in a change of 21% (23% among films), against a bar of 11% and 64% for predicting no change", "least_change_taken_as_resolved": "26%"}, "refractive index": {"bar": "missed, with an error in a change of 4.1% among films, against a bar of 3.5% and 19% for predicting no change", "least_change_taken_as_resolved": "7%"}, "dielectric constant κ": {"bar": "missed, with an error in a change of 37% (45% among films), against a bar of 15% and 90% for predicting no change", "least_change_taken_as_resolved": "45%"}, "Tauc gap": {"bar": "missed, with an error in a change of 23%, against a bar of 9% and 39% for predicting no change", "least_change_taken_as_resolved": "26%"}, "mean bond length": {"bar": "missed, with an error in a change of 2.7% among films, against a bar of 2% and 22% for predicting no change", "least_change_taken_as_resolved": "4%"}, "mean coordination number": {"bar": "missed, with an error in a change of 13% (15% among films), against a bar of 10% and 69% for predicting no change", "least_change_taken_as_resolved": "17%"}}}, "atoms_in_the_cell": {"N": 34, "O": 24, "Si": 31, "Sr": 13}, "density_g_per_cm3": 3.346, "youngs_modulus_gpa": 109.822, "mean_coordination": 4.818, "mean_bond_length_angstrom": 2.115, "formation_energy_ev_per_atom": -1.945, "static_dielectric_constant": 8.893, "refractive_index": 1.842, "tauc_gap_ev": 4.151, "bulk_modulus_gpa": 75.877, "shear_modulus_gpa": 43.623, "electronic_dielectric_constant": 3.297, "hse06_gap_between_levels_at_gamma_ev": 3.4, "failures": [], "structure_from_the_learned_potential": {"cubic_cell_side_angstrom": 11.255, "positions_angstrom": {"N": [[0.516, 9.602, 3.571], [9.922, 3.139, 0.365], [1.824, 2.066, 7.35], [3.334, 1.819, 1.866], [7.393, 8.612, 1.396], [5.59, 9.973, 4.414], [0.894, 9.065, 0.76], [10.319, 10.146, 8.043], [9.721, 0.777, 6.013], [3.552, 7.677, 1.461], [1.726, 6.626, 0.065], [3.004, 8.952, 10.104], [9.571, 7.74, 3.202], [1.956, 0.862, 4.089], [8.992, 7.443, 8.569], [9.928, 7.299, 0.738], [5.186, 2.605, 11.155], [8.96, 5.18, 2.176], [4.822, 6.039, 5.652], [3.836, 11.243, 6.441], [0.694, 0.493, 1.619], [2.206, 0.101, 8.859], [3.976, 5.266, 10.84], [1.081, 10.632, 6.219], [2.907, 2.447, 10.231], [6.691, 7.653, 7.129], [0.38, 5.702, 2.753], [4.533, 4.247, 8.686], [9.902, 4.731, 4.85], [0.204, 7.183, 5.16], [2.16, 5.791, 8.611], [7.661, 1.026, 10.661], [7.148, 5.167, 4.344], [6.709, 7.288, 10.158]], "O": [[1.101, 3.003, 2.885], [7.07, 3.334, 9.264], [2.917, 5.051, 2.136], [6.076, 6.246, 1.479], [9.826, 10.001, 1.748], [4.965, 3.493, 4.683], [3.941, 0.041, 11.105], [0.366, 2.26, 9.788], [8.462, 2.969, 3.004], [7.753, 9.568, 8.977], [6.605, 0.086, 6.824], [6.51, 4.057, 6.783], [9.924, 9.35, 10.454], [4.852, 10.676, 8.847], [5.252, 1.916, 7.925], [1.244, 3.978, 0.559], [2.901, 9.555, 4.536], [9.858, 9.363, 5.431], [0.226, 7.527, 9.627], [11.143, 4.922, 9.918], [4.091, 8.492, 6.432], [1.414, 4.775, 5.02], [7.399, 3.608, 0.629], [4.489, 6.962, 8.359]], "Si": [[5.11, 7.224, 6.853], [0.044, 3.527, 10.825], [5.87, 4.702, 5.338], [6.889, 2.453, 10.762], [4.126, 3.643, 10.254], [4.31, 9.789, 5.417], [2.422, 8.309, 0.292], [1.59, 10.56, 4.546], [9.399, 9.076, 8.883], [0.098, 5.571, 4.569], [10.533, 10.665, 6.467], [2.227, 0.404, 7.101], [5.879, 3.409, 8.114], [9.033, 8.541, 1.712], [10.996, 8.251, 11.046], [8.598, 4.525, 3.794], [1.084, 6.094, 9.841], [0.288, 10.175, 1.953], [7.319, 7.918, 8.666], [3.161, 6.13, 0.841], [6.639, 7.361, 0.523], [1.823, 1.813, 9.056], [1.355, 4.407, 2.123], [3.772, 5.773, 9.137], [3.758, 1.61, 0.28], [1.765, 1.458, 2.5], [5.189, 0.323, 7.497], [8.823, 3.611, 1.49], [10.155, 6.368, 2.183], [3.411, 10.498, 9.736], [10.715, 8.452, 4.339]], "Sr": [[2.584, 7.153, 3.891], [7.873, 10.917, 4.81], [5.407, 4.066, 2.187], [1.72, 8.435, 7.801], [4.437, 1.17, 4.079], [0.095, 2.443, 5.242], [8.706, 5.519, 10.189], [2.999, 4.164, 6.539], [8.864, 6.718, 6.198], [8.408, 0.88, 8.135], [6.359, 10.3, 10.879], [10.108, 0.594, 11.129], [6.235, 7.607, 3.562]]}}, "structure_relaxed_by_dft": {"cubic_cell_side_angstrom": 11.252, "positions_angstrom": {"N": [[0.511, 9.615, 3.564], [9.911, 3.124, 0.361], [1.811, 2.064, 7.342], [3.329, 1.837, 1.868], [7.391, 8.601, 1.401], [5.59, 9.961, 4.407], [0.893, 9.083, 0.742], [10.348, 10.103, 8.038], [9.713, 0.777, 6.039], [3.537, 7.687, 1.47], [1.729, 6.627, 0.066], [3.008, 8.933, 10.086], [9.574, 7.741, 3.208], [1.946, 0.875, 4.091], [8.984, 7.427, 8.571], [9.926, 7.297, 0.736], [5.181, 2.597, 11.154], [8.971, 5.177, 2.176], [4.818, 6.037, 5.631], [3.834, 11.236, 6.437], [0.681, 0.52, 1.622], [2.203, 0.097, 8.854], [3.977, 5.27, 10.832], [1.077, 10.626, 6.212], [2.907, 2.44, 10.218], [6.687, 7.647, 7.116], [0.392, 5.716, 2.758], [4.525, 4.24, 8.681], [9.927, 4.731, 4.848], [0.226, 7.195, 5.164], [2.15, 5.785, 8.607], [7.654, 1.015, 10.678], [7.17, 5.179, 4.356], [6.695, 7.299, 10.159]], "O": [[1.1, 3.015, 2.888], [7.067, 3.327, 9.267], [2.928, 5.054, 2.138], [6.056, 6.242, 1.498], [9.83, 10.0, 1.738], [4.985, 3.489, 4.67], [3.918, 0.03, 11.11], [0.361, 2.265, 9.782], [8.465, 2.967, 3.013], [7.752, 9.563, 8.955], [6.601, 0.066, 6.824], [6.507, 4.069, 6.783], [9.901, 9.347, 10.45], [4.848, 10.674, 8.846], [5.254, 1.916, 7.907], [1.238, 3.982, 0.562], [2.901, 9.57, 4.526], [9.863, 9.364, 5.434], [0.232, 7.533, 9.624], [11.124, 4.928, 9.926], [4.072, 8.474, 6.41], [1.448, 4.797, 5.021], [7.393, 3.615, 0.631], [4.488, 6.944, 8.339]], "Si": [[5.106, 7.217, 6.839], [0.038, 3.528, 10.826], [5.882, 4.709, 5.33], [6.88, 2.448, 10.769], [4.121, 3.642, 10.253], [4.303, 9.787, 5.413], [2.419, 8.318, 0.288], [1.583, 10.566, 4.54], [9.399, 9.059, 8.877], [0.122, 5.582, 4.573], [10.536, 10.655, 6.471], [2.218, 0.4, 7.095], [5.874, 3.411, 8.111], [9.034, 8.541, 1.712], [10.986, 8.257, 11.04], [8.613, 4.526, 3.798], [1.08, 6.095, 9.841], [0.295, 10.187, 1.945], [7.312, 7.909, 8.657], [3.169, 6.138, 0.841], [6.638, 7.346, 0.532], [1.818, 1.81, 9.049], [1.359, 4.419, 2.127], [3.763, 5.769, 9.129], [3.745, 1.604, 0.28], [1.761, 1.474, 2.505], [5.182, 0.32, 7.49], [8.821, 3.612, 1.492], [10.159, 6.372, 2.185], [3.405, 10.487, 9.731], [10.722, 8.457, 4.337]], "Sr": [[2.638, 7.142, 3.934], [7.877, 10.907, 4.809], [5.393, 4.054, 2.184], [1.674, 8.431, 7.781], [4.433, 1.166, 4.077], [0.074, 2.437, 5.243], [8.68, 5.497, 10.175], [3.021, 4.131, 6.522], [8.866, 6.713, 6.193], [8.39, 0.862, 8.139], [6.35, 10.277, 10.882], [10.1, 0.583, 11.114], [6.249, 7.618, 3.589]]}}, "run_times": ["melt and quench on the learned potential PET-MAD-S 1.6 (with VASP's single points, to correct its pressure), 6 runs (100 to 102 atoms): 6,196 to 7,216 s each on 4 vCPUs (AMD EPYC).", "r²SCAN+rVV10 relaxation in VASP, 6 runs (100 to 102 atoms): 306 to 831 s each on 16 vCPUs (AMD EPYC, Intel Xeon).", "r²SCAN response to a field in VASP, 4 runs (100 to 102 atoms): 547 to 1,784 s each on 16 vCPUs (AMD EPYC, Intel Xeon).", "r²SCAN+rVV10 force constants in VASP, 4 runs (100 to 102 atoms): 424 to 631 s each on 16 vCPUs (AMD EPYC, Intel Xeon).", "r²SCAN+rVV10 elastic constants in VASP, 6 runs (100 to 102 atoms): 463 to 987 s each on 16 vCPUs (AMD EPYC).", "HSE06 levels in VASP, 4 runs (100 to 102 atoms): 143 to 281 s each on 16 vCPUs (AMD EPYC, Intel Xeon).", "r²SCAN optical spectrum in VASP, 4 runs (100 to 102 atoms): 493 to 1,038 s each on 16 vCPUs (AMD EPYC)."]}